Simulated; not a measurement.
{"series": "A molecule breaks one of a surface atom's bonds (the etchant: H₂O; the proton's relay: none; the surface: amorphous Si₂N₂O with 1.7 NH₂, 3.4 OH and 3.4 NH per nm²; the site: 2; the bond: to *N (a back bond); the atom's bonds to the solid: 3)", "what_changes": "the atom's end groups", "about": "These values are gathered from the members' own records, and the series may have further members that aren't given here. A pair of members is compared in the methods that have both. The methods disagree on it if two put it in opposite orders, each by more than any stated margin, and it's otherwise too close to tell if one is within that margin. Signs are counted likewise. A percentage is null where the mean size is within the margin. Agreement between methods doesn't show that they're right.", "quantities": [{"quantity": "the barrier from the lowest earlier minimum on the surface to the saddle, in eV", "methods_and_checks": ["Plane-wave PAW DFT on slabs in VASP 6.6.1, with no zero-point terms. A learned potential proposed the structures, r²SCAN+rVV10 converged them, and any other method is a single point on those. Where 17 saddles from the same search were set against experiments, mostly for small molecules on silicon and metals, r²SCAN+rVV10's energy from the gas was off by 0.38 eV on average (70% of their mean size), and too low in 16. Against seven measured activation energies of eliminations from silanes, halodisilanes and germanes in the gas, r²SCAN+rVV10 with zero-point terms was off by 0.18 eV on average (8%), and missed our mark on the changes between like reactions (0.28 eV off, or about 100% of their mean size). On those molecules ωB97M-V (7%) and CCSD(T) (5%) met our marks. The highest step of one atom's removal didn't predict the measured activation energies of eight whole etches of Si and SiO₂, and missed our mark. Three of those, all by halogens or their atoms, had a stage for which no path to a stable product was found, and the other five were off by 0.8 eV on average (about 80%). These checks, and any counts of repeated searches, are from calculations in our DFT code, another code. The quickest 26 of 28 steps that were searched afresh in both codes had the same sort of outcome, though in one a search found only a part of the path. Their r²SCAN+rVV10 barriers and other energies differed by a mean 0.018 eV (under 2%), and by at most 0.05 eV but for two reaction energies (0.13 and 0.28 eV), whose searches probably found different products. The other 2 weren't compared. RPBE has no dispersion term, so can put a state that dispersion binds, as it does a large adsorbed molecule, far too high. The methods' agreement is therefore also counted without it."], "members": [{"member": "(NH₂)", "note": "Its own record lists a doubt.", "r²SCAN+rVV10": 1.6, "HSE06-D3(BJ)": 1.7, "rev-vdW-DF2": 1.52, "RPBE": 1.49}, {"member": "(OH)", "note": "Its own record lists a doubt.", "r²SCAN+rVV10": 1.78, "HSE06-D3(BJ)": 1.85, "rev-vdW-DF2": 1.72, "RPBE": 1.67}, {"member": "F", "note": "Its own record lists a doubt. Its path passes a lower adduct in which the bond stays as a dative one (intermediate 1, 0.17 eV below the product in r²SCAN+rVV10), and like steps that are written as additions stop at that adduct.", "r²SCAN+rVV10": 1.45, "HSE06-D3(BJ)": 1.56, "rev-vdW-DF2": 1.43, "RPBE": 1.63}], "agreement": {"margin": 0.03, "all methods but RPBE": {"on_each_member's_sign": {"agree": 3, "disagree": 0}, "on_each_pair's_order": {"agree": 3, "disagree": 0}}, "all methods": {"on_each_member's_sign": {"agree": 3, "disagree": 0}, "on_each_pair's_order": {"agree": 2, "disagree": 1}}, "HSE06-D3(BJ) against r²SCAN+rVV10": {"on_each_member's_sign": {"agree": 3, "disagree": 0}, "on_each_pair's_order": {"agree": 3, "disagree": 0}, "mean_difference": 0.0933, "mean_absolute_difference_as_percent_of_the_mean_size": 5.8, "mean_absolute_difference_in_changes_between_members_as_percent_of_their_mean_size": 12.1}, "rev-vdW-DF2 against r²SCAN+rVV10": {"on_each_member's_sign": {"agree": 3, "disagree": 0}, "on_each_pair's_order": {"agree": 3, "disagree": 0}, "mean_difference": -0.0533, "mean_absolute_difference_as_percent_of_the_mean_size": 3.3, "mean_absolute_difference_in_changes_between_members_as_percent_of_their_mean_size": 18.2}, "RPBE against r²SCAN+rVV10": {"on_each_member's_sign": {"agree": 3, "disagree": 0}, "on_each_pair's_order": {"agree": 2, "disagree": 1}, "mean_difference": -0.0133, "mean_absolute_difference_as_percent_of_the_mean_size": 8.3, "mean_absolute_difference_in_changes_between_members_as_percent_of_their_mean_size": 87.9}}}, {"quantity": "the largest rise on the whole way from the reactants to the products, any desorption included, in eV", "methods_and_checks": ["Plane-wave PAW DFT on slabs in VASP 6.6.1, with no zero-point terms. A learned potential proposed the structures, r²SCAN+rVV10 converged them, and any other method is a single point on those. Where 17 saddles from the same search were set against experiments, mostly for small molecules on silicon and metals, r²SCAN+rVV10's energy from the gas was off by 0.38 eV on average (70% of their mean size), and too low in 16. Against seven measured activation energies of eliminations from silanes, halodisilanes and germanes in the gas, r²SCAN+rVV10 with zero-point terms was off by 0.18 eV on average (8%), and missed our mark on the changes between like reactions (0.28 eV off, or about 100% of their mean size). On those molecules ωB97M-V (7%) and CCSD(T) (5%) met our marks. The highest step of one atom's removal didn't predict the measured activation energies of eight whole etches of Si and SiO₂, and missed our mark. Three of those, all by halogens or their atoms, had a stage for which no path to a stable product was found, and the other five were off by 0.8 eV on average (about 80%). These checks, and any counts of repeated searches, are from calculations in our DFT code, another code. The quickest 26 of 28 steps that were searched afresh in both codes had the same sort of outcome, though in one a search found only a part of the path. Their r²SCAN+rVV10 barriers and other energies differed by a mean 0.018 eV (under 2%), and by at most 0.05 eV but for two reaction energies (0.13 and 0.28 eV), whose searches probably found different products. The other 2 weren't compared. RPBE has no dispersion term, so can put a state that dispersion binds, as it does a large adsorbed molecule, far too high. The methods' agreement is therefore also counted without it."], "members": [{"member": "(NH₂)", "note": "Its own record lists a doubt.", "r²SCAN+rVV10": 1.6, "HSE06-D3(BJ)": 1.7, "rev-vdW-DF2": 1.52, "RPBE": 1.49}, {"member": "(OH)", "note": "Its own record lists a doubt.", "r²SCAN+rVV10": 1.78, "HSE06-D3(BJ)": 1.85, "rev-vdW-DF2": 1.72, "RPBE": 1.67}, {"member": "F", "note": "Its own record lists a doubt. Its path passes a lower adduct in which the bond stays as a dative one (intermediate 1, 0.17 eV below the product in r²SCAN+rVV10), and like steps that are written as additions stop at that adduct.", "r²SCAN+rVV10": 1.45, "HSE06-D3(BJ)": 1.56, "rev-vdW-DF2": 1.43, "RPBE": 1.63}], "agreement": {"margin": 0.03, "all methods but RPBE": {"on_each_member's_sign": {"agree": 3, "disagree": 0}, "on_each_pair's_order": {"agree": 3, "disagree": 0}}, "all methods": {"on_each_member's_sign": {"agree": 3, "disagree": 0}, "on_each_pair's_order": {"agree": 2, "disagree": 1}}, "HSE06-D3(BJ) against r²SCAN+rVV10": {"on_each_member's_sign": {"agree": 3, "disagree": 0}, "on_each_pair's_order": {"agree": 3, "disagree": 0}, "mean_difference": 0.0933, "mean_absolute_difference_as_percent_of_the_mean_size": 5.8, "mean_absolute_difference_in_changes_between_members_as_percent_of_their_mean_size": 12.1}, "rev-vdW-DF2 against r²SCAN+rVV10": {"on_each_member's_sign": {"agree": 3, "disagree": 0}, "on_each_pair's_order": {"agree": 3, "disagree": 0}, "mean_difference": -0.0533, "mean_absolute_difference_as_percent_of_the_mean_size": 3.3, "mean_absolute_difference_in_changes_between_members_as_percent_of_their_mean_size": 18.2}, "RPBE against r²SCAN+rVV10": {"on_each_member's_sign": {"agree": 3, "disagree": 0}, "on_each_pair's_order": {"agree": 2, "disagree": 1}, "mean_difference": -0.0133, "mean_absolute_difference_as_percent_of_the_mean_size": 8.3, "mean_absolute_difference_in_changes_between_members_as_percent_of_their_mean_size": 87.9}}}, {"quantity": "the saddle's energy from the gas, in eV", "methods_and_checks": ["Plane-wave PAW DFT on slabs in VASP 6.6.1, with no zero-point terms. A learned potential proposed the structures, r²SCAN+rVV10 converged them, and any other method is a single point on those. Where 17 saddles from the same search were set against experiments, mostly for small molecules on silicon and metals, r²SCAN+rVV10's energy from the gas was off by 0.38 eV on average (70% of their mean size), and too low in 16. Against seven measured activation energies of eliminations from silanes, halodisilanes and germanes in the gas, r²SCAN+rVV10 with zero-point terms was off by 0.18 eV on average (8%), and missed our mark on the changes between like reactions (0.28 eV off, or about 100% of their mean size). On those molecules ωB97M-V (7%) and CCSD(T) (5%) met our marks. The highest step of one atom's removal didn't predict the measured activation energies of eight whole etches of Si and SiO₂, and missed our mark. Three of those, all by halogens or their atoms, had a stage for which no path to a stable product was found, and the other five were off by 0.8 eV on average (about 80%). These checks, and any counts of repeated searches, are from calculations in our DFT code, another code. The quickest 26 of 28 steps that were searched afresh in both codes had the same sort of outcome, though in one a search found only a part of the path. Their r²SCAN+rVV10 barriers and other energies differed by a mean 0.018 eV (under 2%), and by at most 0.05 eV but for two reaction energies (0.13 and 0.28 eV), whose searches probably found different products. The other 2 weren't compared. RPBE has no dispersion term, so can put a state that dispersion binds, as it does a large adsorbed molecule, far too high. The methods' agreement is therefore also counted without it."], "members": [{"member": "(NH₂)", "note": "Its own record lists a doubt.", "r²SCAN+rVV10": 0.68, "HSE06-D3(BJ)": 0.83, "rev-vdW-DF2": 0.68, "RPBE": 1.2}, {"member": "(OH)", "note": "Its own record lists a doubt.", "r²SCAN+rVV10": 0.77, "HSE06-D3(BJ)": 0.9, "rev-vdW-DF2": 0.77, "RPBE": 1.24}, {"member": "F", "note": "Its own record lists a doubt. Its path passes a lower adduct in which the bond stays as a dative one (intermediate 1, 0.17 eV below the product in r²SCAN+rVV10), and like steps that are written as additions stop at that adduct.", "r²SCAN+rVV10": 0.61, "HSE06-D3(BJ)": 0.74, "rev-vdW-DF2": 0.63, "RPBE": 1.19}], "agreement": {"margin": 0.03, "all methods but RPBE": {"on_each_member's_sign": {"agree": 3, "disagree": 0}, "on_each_pair's_order": {"agree": 3, "disagree": 0}}, "all methods": {"on_each_member's_sign": {"agree": 3, "disagree": 0}, "on_each_pair's_order": {"agree": 2, "disagree": 0, "too_close_to_tell": 1}}, "HSE06-D3(BJ) against r²SCAN+rVV10": {"on_each_member's_sign": {"agree": 3, "disagree": 0}, "on_each_pair's_order": {"agree": 3, "disagree": 0}, "mean_difference": 0.137, "mean_absolute_difference_as_percent_of_the_mean_size": 19.9, "mean_absolute_difference_in_changes_between_members_as_percent_of_their_mean_size": 12.5}, "rev-vdW-DF2 against r²SCAN+rVV10": {"on_each_member's_sign": {"agree": 3, "disagree": 0}, "on_each_pair's_order": {"agree": 3, "disagree": 0}, "mean_difference": 0.00667, "mean_absolute_difference_as_percent_of_the_mean_size": 1.0, "mean_absolute_difference_in_changes_between_members_as_percent_of_their_mean_size": 12.5}, "RPBE against r²SCAN+rVV10": {"on_each_member's_sign": {"agree": 3, "disagree": 0}, "on_each_pair's_order": {"agree": 2, "disagree": 0, "too_close_to_tell": 1}, "mean_difference": 0.523, "mean_absolute_difference_as_percent_of_the_mean_size": 76.2, "mean_absolute_difference_in_changes_between_members_as_percent_of_their_mean_size": 68.7}}}, {"quantity": "the adsorption energy, in eV", "methods_and_checks": ["Plane-wave PAW DFT on slabs in VASP 6.6.1, with no zero-point terms. A learned potential proposed the structures, r²SCAN+rVV10 converged them, and any other method is a single point on those. Where 17 saddles from the same search were set against experiments, mostly for small molecules on silicon and metals, r²SCAN+rVV10's energy from the gas was off by 0.38 eV on average (70% of their mean size), and too low in 16. Against seven measured activation energies of eliminations from silanes, halodisilanes and germanes in the gas, r²SCAN+rVV10 with zero-point terms was off by 0.18 eV on average (8%), and missed our mark on the changes between like reactions (0.28 eV off, or about 100% of their mean size). On those molecules ωB97M-V (7%) and CCSD(T) (5%) met our marks. The highest step of one atom's removal didn't predict the measured activation energies of eight whole etches of Si and SiO₂, and missed our mark. Three of those, all by halogens or their atoms, had a stage for which no path to a stable product was found, and the other five were off by 0.8 eV on average (about 80%). These checks, and any counts of repeated searches, are from calculations in our DFT code, another code. The quickest 26 of 28 steps that were searched afresh in both codes had the same sort of outcome, though in one a search found only a part of the path. Their r²SCAN+rVV10 barriers and other energies differed by a mean 0.018 eV (under 2%), and by at most 0.05 eV but for two reaction energies (0.13 and 0.28 eV), whose searches probably found different products. The other 2 weren't compared. RPBE has no dispersion term, so can put a state that dispersion binds, as it does a large adsorbed molecule, far too high. The methods' agreement is therefore also counted without it."], "members": [{"member": "(NH₂)", "note": "Its own record lists a doubt.", "r²SCAN+rVV10": -0.92, "HSE06-D3(BJ)": -0.87, "rev-vdW-DF2": -0.85, "RPBE": -0.3}, {"member": "(OH)", "note": "Its own record lists a doubt.", "r²SCAN+rVV10": -1.01, "HSE06-D3(BJ)": -0.95, "rev-vdW-DF2": -0.94, "RPBE": -0.43}, {"member": "F", "note": "Its own record lists a doubt. Its path passes a lower adduct in which the bond stays as a dative one (intermediate 1, 0.17 eV below the product in r²SCAN+rVV10), and like steps that are written as additions stop at that adduct.", "r²SCAN+rVV10": -0.84, "HSE06-D3(BJ)": -0.82, "rev-vdW-DF2": -0.8, "RPBE": -0.44}], "agreement": {"margin": 0.03, "all methods but RPBE": {"on_each_member's_sign": {"agree": 3, "disagree": 0}, "on_each_pair's_order": {"agree": 3, "disagree": 0}}, "all methods": {"on_each_member's_sign": {"agree": 3, "disagree": 0}, "on_each_pair's_order": {"agree": 1, "disagree": 1, "too_close_to_tell": 1}}, "HSE06-D3(BJ) against r²SCAN+rVV10": {"on_each_member's_sign": {"agree": 3, "disagree": 0}, "on_each_pair's_order": {"agree": 3, "disagree": 0}, "mean_difference": 0.0433, "mean_absolute_difference_as_percent_of_the_mean_size": 4.7, "mean_absolute_difference_in_changes_between_members_as_percent_of_their_mean_size": 23.5}, "rev-vdW-DF2 against r²SCAN+rVV10": {"on_each_member's_sign": {"agree": 3, "disagree": 0}, "on_each_pair's_order": {"agree": 3, "disagree": 0}, "mean_difference": 0.06, "mean_absolute_difference_as_percent_of_the_mean_size": 6.5, "mean_absolute_difference_in_changes_between_members_as_percent_of_their_mean_size": 17.6}, "RPBE against r²SCAN+rVV10": {"on_each_member's_sign": {"agree": 3, "disagree": 0}, "on_each_pair's_order": {"agree": 1, "disagree": 1, "too_close_to_tell": 1}, "mean_difference": 0.533, "mean_absolute_difference_as_percent_of_the_mean_size": 57.8, "mean_absolute_difference_in_changes_between_members_as_percent_of_their_mean_size": 129.4}}}, {"quantity": "the reaction energy, in eV", "methods_and_checks": ["Plane-wave PAW DFT on slabs in VASP 6.6.1, with no zero-point terms. A learned potential proposed the structures, r²SCAN+rVV10 converged them, and any other method is a single point on those. Where 17 saddles from the same search were set against experiments, mostly for small molecules on silicon and metals, r²SCAN+rVV10's energy from the gas was off by 0.38 eV on average (70% of their mean size), and too low in 16. Against seven measured activation energies of eliminations from silanes, halodisilanes and germanes in the gas, r²SCAN+rVV10 with zero-point terms was off by 0.18 eV on average (8%), and missed our mark on the changes between like reactions (0.28 eV off, or about 100% of their mean size). On those molecules ωB97M-V (7%) and CCSD(T) (5%) met our marks. The highest step of one atom's removal didn't predict the measured activation energies of eight whole etches of Si and SiO₂, and missed our mark. Three of those, all by halogens or their atoms, had a stage for which no path to a stable product was found, and the other five were off by 0.8 eV on average (about 80%). These checks, and any counts of repeated searches, are from calculations in our DFT code, another code. The quickest 26 of 28 steps that were searched afresh in both codes had the same sort of outcome, though in one a search found only a part of the path. Their r²SCAN+rVV10 barriers and other energies differed by a mean 0.018 eV (under 2%), and by at most 0.05 eV but for two reaction energies (0.13 and 0.28 eV), whose searches probably found different products. The other 2 weren't compared. RPBE has no dispersion term, so can put a state that dispersion binds, as it does a large adsorbed molecule, far too high. The methods' agreement is therefore also counted without it."], "members": [{"member": "(NH₂)", "note": "Its own record lists a doubt. It's to the lowest product found. The path's own is -0.03 eV in r²SCAN+rVV10. ", "r²SCAN+rVV10": -0.49, "HSE06-D3(BJ)": -0.39, "rev-vdW-DF2": -0.31, "RPBE": 0.38}, {"member": "(OH)", "note": "Its own record lists a doubt. It's to the lowest product found. The path's own is -0.32 eV in r²SCAN+rVV10.", "r²SCAN+rVV10": -0.48, "HSE06-D3(BJ)": -0.36, "rev-vdW-DF2": -0.27, "RPBE": 0.44}, {"member": "F", "note": "Its own record lists a doubt. Its path passes a lower adduct in which the bond stays as a dative one (intermediate 1, 0.17 eV below the product in r²SCAN+rVV10), and like steps that are written as additions stop at that adduct.", "r²SCAN+rVV10": -0.34, "HSE06-D3(BJ)": -0.23, "rev-vdW-DF2": -0.13, "RPBE": 0.41}], "agreement": {"margin": 0.03, "all methods but RPBE": {"on_each_member's_sign": {"agree": 3, "disagree": 0}, "on_each_pair's_order": {"agree": 2, "disagree": 0, "too_close_to_tell": 1}}, "all methods": {"on_each_member's_sign": {"agree": 0, "disagree": 3}, "on_each_pair's_order": {"agree": 0, "disagree": 0, "too_close_to_tell": 3}}, "HSE06-D3(BJ) against r²SCAN+rVV10": {"on_each_member's_sign": {"agree": 3, "disagree": 0}, "on_each_pair's_order": {"agree": 2, "disagree": 0, "too_close_to_tell": 1}, "mean_difference": 0.11, "mean_absolute_difference_as_percent_of_the_mean_size": 25.2, "mean_absolute_difference_in_changes_between_members_as_percent_of_their_mean_size": 13.3}, "rev-vdW-DF2 against r²SCAN+rVV10": {"on_each_member's_sign": {"agree": 3, "disagree": 0}, "on_each_pair's_order": {"agree": 2, "disagree": 0, "too_close_to_tell": 1}, "mean_difference": 0.2, "mean_absolute_difference_as_percent_of_the_mean_size": 45.8, "mean_absolute_difference_in_changes_between_members_as_percent_of_their_mean_size": 20.0}, "RPBE against r²SCAN+rVV10": {"on_each_member's_sign": {"agree": 0, "disagree": 3}, "on_each_pair's_order": {"agree": 0, "disagree": 0, "too_close_to_tell": 3}, "mean_difference": 0.847, "mean_absolute_difference_as_percent_of_the_mean_size": 193.9, "mean_absolute_difference_in_changes_between_members_as_percent_of_their_mean_size": 113.3}}}]}